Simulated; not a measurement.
{"formula": "LaYIn2Se4", "space_group": "P2/m", "property": "dielectric response", "method": {"name": "r²SCAN perturbation theory for the field, and r²SCAN+rVV10 finite displacements for the vibrations, at 0 K", "program": "dft", "known_error": "In our tests against measurements, in r²SCAN, electronic permittivities of main-group and closed-shell compounds were typically 4% too high (65 crystals), and static ones from 20 to 40 were 16% off (20, mostly measured at room temperature)."}, "notes": ["In our tests on crystals that have gaps under 1.5 eV and no Pb or Bi, the electronic permittivity was up to 40% off.", "The indices and the reflectance, at normal incidence, hold well below the gap and above the vibrations, and the polarisability is by Clausius and Mossotti's relation. A single permittivity is a mean over directions, and the single index and the reflectance follow from the mean electronic permittivity. The principal indices are listed lowest first, and the birefringence is their spread.", "Tensors have x along a and y in the plane of a and b, and a Born tensor is that of the atom at its site's listed position, with a row for each direction of the field. An element's sites are numbered in the structure's order.", "The listed frequencies are harmonic, at Γ and transverse, with each degenerate set given once. Stability away from Γ wasn't calculated."], "caution": "Some of these results are doubtful; see the notes after them.", "structure": {"cell": {"a": 7.338, "b": 4.226, "c": 8.017, "beta": 107.63}, "sites": [["La", "1a", 0, 0, 0], ["Y", "1e", 0.5, 0.5, 0], ["In", "1f", 0, 0.5, 0.5], ["In", "1g", 0.5, 0, 0.5], ["Se", "2m", 0.274, 0, 0.7883], ["Se", "2n", 0.2509, 0.5, 0.2168]], "relaxed_in": "r²SCAN+rVV10", "starting_structure": "a calculated one from the Alexandria database"}, "values": {"static_permittivity": 31.0, "electronic_permittivity": 8.32, "ionic_permittivity": 22.7, "refractive_index": 2.88, "principal_refractive_indices": [2.824, 2.827, 2.997], "birefringence": 0.173, "reflectance_below_the_gap": 0.235, "electronic_polarisability_Å3_per_formula_unit": 40.1, "static_permittivity_tensor": [[24.8, 0, 0.5], [0, 24.9, 0], [0.5, 0, 43.3]], "electronic_permittivity_tensor": [[7.99, 0, -0.01], [0, 7.97, 0], [-0.01, 0, 8.98]], "born_charges_e": [{"site": "La", "mean": 3.85, "tensor": [[4.49, 0, 0.1], [0, 4.03, 0], [0.15, 0, 3.02]]}, {"site": "Y", "mean": 3.63, "tensor": [[3.75, 0, -0.11], [0, 4.15, 0], [-0.18, 0, 2.99]]}, {"site": "In1", "mean": 2.43, "tensor": [[2.06, 0, 0.07], [0, 1.95, 0], [0.05, 0, 3.29]]}, {"site": "In2", "mean": 2.45, "tensor": [[1.86, 0, -0.06], [0, 1.97, 0], [-0.04, 0, 3.52]]}, {"site": "Se1", "mean": -3.09, "tensor": [[-2.99, 0, 0.07], [0, -3.13, 0], [-0.12, 0, -3.17]]}, {"site": "Se2", "mean": -3.08, "tensor": [[-3.09, 0, -0.06], [0, -2.92, 0], [0.13, 0, -3.24]]}], "infrared_active_frequencies_cm-1": [30, 40, 42, 50, 50, 68, 72, 76, 106, 133, 137, 137, 140, 174, 182], "permittivity_that_each_adds": [2.69, 1.41, 2.07, 1.27, 0.75, 7.04, 0.17, 0.98, 0.28, 0.46, 2.01, 2.33, 0.48, 0.15, 0.58], "other_optical_frequencies_cm-1": [116, 120, 126, 129, 151, 157], "highest_polar_longitudinal_frequency_cm-1": 209}, "ground_state": {"method": "r²SCAN+rVV10", "program": "dft", "energy_above_hull_meV_per_atom": 87, "magnetic_order": "none"}, "notes_on_the_results": {"notes": ["The least direct gap is only 1.11 eV in r²SCAN+rVV10, whose gaps are usually too narrow, so the electronic permittivity and the figures that grow with it may be too large. In our tests r²SCAN's ε∞ was 7% above measurement in GaAs, but 29% in Cu₂O, whose band edge has d states.", "Of the 22.7 that the ions add to the mean permittivity, 7.04 comes from the vibration at 68 cm⁻¹ (kinetic energy 64% In and 34% Se), 2.69 from that at 30 cm⁻¹ (85% In and 10% Se) and 2.33 from that at 137 cm⁻¹ (63% Y and 34% Se). The polar vibrations' mean frequency, weighted by what each adds and taken over inverse squares, is 53 cm⁻¹.", "The lowest optical vibration's kinetic energy is 85% In and 10% Se, and the highest one's 57% Y, 19% Se and 17% La.", "The structure's symmetry forbids piezoelectricity.", "The remaining notes are on the crystal's structure and ground state.", "At its size, the gap in r²SCAN+rVV10 is typically 20 to 40% too narrow, by our tests, and can be under half the real one."]}, "run_times": {"this_property": ["r²SCAN+rVV10 finite-difference Γ-point phonons with their ground state, 2 runs (8 atoms): 2.2 min (100 k-points) and 6.3 min (384 k-points) on 16 vCPUs (Intel Xeon).", "r²SCAN DFPT permittivity and Born charges with their ground state (8 atoms, 100 k-points, further k-points of its own for the field's response): 42 s on 16 vCPUs (AMD EPYC).", "Together these used 2.5 vCPU-hours."]}}